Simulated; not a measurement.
{"formula": "Y3Te2S2", "space_group": "C2/m", "property": "optical response and colour of a metal", "method": {"name": "r²SCAN+rVV10", "program": "dft", "known_error": "In our tests on 21 metals, its reflectance near 633 nm missed the measured one by 4 percentage points in the median, but by 19 to 28 in copper, TiN and AuAl₂, and in an earlier test by 38 in VN."}, "notes": ["The spectrum is that of independent particles, without local fields or spin–orbit coupling. The free electrons' damping isn't calculated, but taken as 0.1 eV. The transitions between bands are smeared by 0.1 eV, and their lifetimes, which would smooth peaks and dips, are left out.", "A reflectance is a flat surface's at normal incidence, and the colour is that of its mirror reflection in daylight. They and ε are means over polarisations. The film is free-standing and has that mean ε, and the sunlight is AM1.5G. The sphere is far smaller than the wavelength, and a value for a range is a mean over photon energy. The dip is the lowest clear local minimum from 390 to 750 nm, and its place is only rough.", "The lowest plasmon is taken as the first energy at which ε₁ rises through zero with an ε₂ under 2, or under 5 if that zero is sharp. The strongest peak of energy loss can lie far higher."], "values": {"unscreened_plasma_energy_of_free_electrons_eV": 2.95, "least_unscreened_plasma_energy_over_polarisations_eV": 2.34, "polarisation_of_plasmon_and_onset": "in the direction in which the crystal conducts best", "lowest_plasmon_eV": 1.39, "interband_onset_eV": null, "width_of_clear_window_above_plasmon_eV": 0.66, "reflectance_percent": {"450 nm": 26, "550 nm": 25, "633 nm": 18, "650 nm": 17}, "permittivity_at_633_nm": {"ε1": 5.9, "ε2": 1.1}, "dip_in_reflectance": {"wavelength_nm": 720, "reflectance_percent": 15}, "interband_ε2": {"0.5 eV": 9.4, "0.75 eV": 4.5, "1 eV": 2.5, "1.25 eV": 3.3, "1.5 eV": 2.3, "2 eV": 1.0, "3 eV": 4.9, "5 eV": 7.1}, "colour_CIELAB": {"L*": 56, "a*": -7, "b*": -3, "C*": 8}, "sunlight_absorbed_by_an_opaque_piece_percent": 69, "daylight_through_a_10_nm_film_percent": 68, "width_of_hyperbolic_range_eV": 0.12, "absorption_of_a_small_sphere_in_water_um2_per_um3": {"400 to 700 nm": 7.6, "700 to 1350 nm": 14}, "mean_interband_ε2_from_800_to_2500_nm": 4.1}, "structure": {"cell": {"a": 13.263, "b": 4.015, "c": 7.329, "beta": 98.06}, "sites": [["Y", "2a", 0, 0, 0], ["Y", "4i", 0.241, 0, 0.7612], ["Te", "4i", 0.1163, 0, 0.3809], ["S", "4i", 0.3704, 0, 0.0972]], "relaxed_in": "r²SCAN+rVV10", "starting_structure": "a calculated one from the Alexandria database"}, "ground_state": {"method": "r²SCAN+rVV10", "program": "dft", "energy_above_hull_meV_per_atom": 32, "magnetic_order": "none"}, "notes_on_the_results": {"notes": ["The free electrons' plasma energy is 2.95 eV (3.7 along b, 2.6 perpendicular to the ab plane and 2.3 along a). The plasmon is given for light polarised in the direction in which the crystal conducts best. With the transitions between bands, the lowest plasmon lies at 1.39 eV, where that polarisation's ε₁ rises through zero and ε₂, with the free electrons' part, is 0.70.", "Up to 8 eV, the mean ε₂ of the transitions between bands has local peaks of 3.5 at 1.3 eV and 8.1 at 6.4 eV. For light polarised in the direction in which the crystal conducts best, the ε₂ of the transitions between bands is already over 1 at 0.3 eV, the lowest energy that is looked at, so no onset is given. But it falls under 1 higher up. Counting only energies below 5 eV, it stays there longest from 0.60 eV, and that stretch ends at 2.05 eV. It stays under 1 from the plasmon up to 2.05 eV, which is a clear window of 0.66 eV.", "At 633 nm, by axis, ε is 3.8 + 2.0i at 25° from a, 5.5 + 0.79i along b and 8.5 + 0.56i at 33° from c. Depending on the polarisation, the reflectance runs from 14 to 24%, a contrast of 10 points.", "Between 0.5 and 5 eV, a small sphere of it in water absorbs with its most prominent peak at 1.16 eV, where its cross-section for each volume is 41 μm² per μm³ and ε is −3.5 + 1.2i for the polarisation that absorbs most. The sphere's plasmon needs ε₁ near −3.5 and a small ε₂.", "From 1.05 eV to 1.17 eV the crystal is hyperbolic: ε₁ is negative for one polarisation and positive for another, and in both larger in size than ε₂. The loss matters least at 1.12 eV, where ε is −4.2 + 1.3i along b and 5.9 + 5.5i at 18° from c. Its lower end is set by the positive ε₁, and just beyond it ε is 4.7 + 4.7i at 17° from c. Its upper end is set by the positive ε₁, and just beyond it ε is 6.4 + 6.4i at 18° from c."]}, "run_times": {"this_property": ["r²SCAN+rVV10 single point with independent-particle optics (7 atoms, 324 k-points, 108 bands, k·p interpolation between the k-points): 30 s on 16 vCPUs (AMD EPYC)."]}}